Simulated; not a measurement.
{"formula": "CrTiO4(SO4)", "space_group": "P1", "property": "electric field gradients and quadrupole couplings", "method": {"name": "r²SCAN", "program": "dft", "known_error": "In our tests on 74 crystals, 83 quadrupole couplings of various elements lay typically 10% from the measured ones, and within 25% four times in five, though small ones can be far off."}, "notes": ["The gradients are for atoms at rest. Vzz is the tensor's principal value of largest size. A coupling is the size of eQVzz/h, for the isotope's tabulated quadrupole moment Q (Stone, IAEA, INDC(NDS)-0833, 2021). A site's number counts its element's sites in the structure's order.", "The remaining notes are on the crystal's structure and ground state.", "The gap in r²SCAN is typically 20 to 30% too narrow, by our tests."], "caution": "Some of these results are doubtful; see the notes after them.", "values": {"sites": {"Cr1": {"Vzz_1e21_V_per_m2": -2.58, "asymmetry": 0.77, "isotope": "53Cr", "quadrupole_coupling_size_MHz": 9.36, "highest_NQR_line_MHz": 5.13}, "Cr2": {"Vzz_1e21_V_per_m2": 1.79, "asymmetry": 0.76, "isotope": "53Cr", "quadrupole_coupling_size_MHz": 6.49, "highest_NQR_line_MHz": 3.55}, "Cr3": {"Vzz_1e21_V_per_m2": 2.24, "asymmetry": 0.71, "isotope": "53Cr", "quadrupole_coupling_size_MHz": 8.13, "highest_NQR_line_MHz": 4.39}, "Ti1": {"Vzz_1e21_V_per_m2": -1.13, "asymmetry": 0.84, "Vzz_axis": "towards a neighbouring O", "isotope": "49Ti", "quadrupole_coupling_size_MHz": 6.77, "highest_NQR_line_MHz": 1.34}, "Ti2": {"Vzz_1e21_V_per_m2": -2.62, "asymmetry": 0.79, "Vzz_axis": "towards a neighbouring O", "isotope": "49Ti", "quadrupole_coupling_size_MHz": 15.7, "highest_NQR_line_MHz": 3.13}, "Ti3": {"Vzz_1e21_V_per_m2": -1.78, "asymmetry": 0.24, "Vzz_axis": "towards a neighbouring O", "isotope": "49Ti", "quadrupole_coupling_size_MHz": 10.6, "highest_NQR_line_MHz": 2.26}, "S1": {"Vzz_1e21_V_per_m2": -5.05, "asymmetry": 0.06, "isotope": "33S", "quadrupole_coupling_size_MHz": 8.47, "highest_NQR_line_MHz": 4.24}, "S2": {"Vzz_1e21_V_per_m2": -4.8, "asymmetry": 0.17, "isotope": "33S", "quadrupole_coupling_size_MHz": 8.05, "highest_NQR_line_MHz": 4.04}, "S3": {"Vzz_1e21_V_per_m2": -5.04, "asymmetry": 0.35, "isotope": "33S", "quadrupole_coupling_size_MHz": 8.45, "highest_NQR_line_MHz": 4.31}, "O1": {"Vzz_1e21_V_per_m2": -4.88, "asymmetry": 0.95, "isotope": "17O", "quadrupole_coupling_size_MHz": 3.02, "highest_NQR_line_MHz": 0.806}, "O2": {"Vzz_1e21_V_per_m2": -5.17, "asymmetry": 0.79, "isotope": "17O", "quadrupole_coupling_size_MHz": 3.2, "highest_NQR_line_MHz": 0.876}, "O3": {"Vzz_1e21_V_per_m2": 14.0, "asymmetry": 0.11, "isotope": "17O", "quadrupole_coupling_size_MHz": 8.65, "highest_NQR_line_MHz": 2.59}, "O4": {"Vzz_1e21_V_per_m2": 4.67, "asymmetry": 0.92, "isotope": "17O", "quadrupole_coupling_size_MHz": 2.89, "highest_NQR_line_MHz": 0.775}, "O5": {"Vzz_1e21_V_per_m2": -4.63, "asymmetry": 0.93, "isotope": "17O", "quadrupole_coupling_size_MHz": 2.87, "highest_NQR_line_MHz": 0.767}, "O6": {"Vzz_1e21_V_per_m2": 14.1, "asymmetry": 0.15, "isotope": "17O", "quadrupole_coupling_size_MHz": 8.7, "highest_NQR_line_MHz": 2.6}, "O7": {"Vzz_1e21_V_per_m2": 4.91, "asymmetry": 0.72, "isotope": "17O", "quadrupole_coupling_size_MHz": 3.04, "highest_NQR_line_MHz": 0.842}, "O8": {"Vzz_1e21_V_per_m2": 14.3, "asymmetry": 0.1, "isotope": "17O", "quadrupole_coupling_size_MHz": 8.84, "highest_NQR_line_MHz": 2.65}, "O9": {"Vzz_1e21_V_per_m2": 14.0, "asymmetry": 0.12, "isotope": "17O", "quadrupole_coupling_size_MHz": 8.66, "highest_NQR_line_MHz": 2.59}, "O10": {"Vzz_1e21_V_per_m2": 14.0, "asymmetry": 0.08, "isotope": "17O", "quadrupole_coupling_size_MHz": 8.69, "highest_NQR_line_MHz": 2.6}, "O11": {"Vzz_1e21_V_per_m2": 11.4, "asymmetry": 0.05, "isotope": "17O", "quadrupole_coupling_size_MHz": 7.08, "highest_NQR_line_MHz": 2.12}, "O12": {"Vzz_1e21_V_per_m2": 11.4, "asymmetry": 0.06, "isotope": "17O", "quadrupole_coupling_size_MHz": 7.07, "highest_NQR_line_MHz": 2.12}, "O13": {"Vzz_1e21_V_per_m2": 14.0, "asymmetry": 0.16, "isotope": "17O", "quadrupole_coupling_size_MHz": 8.69, "highest_NQR_line_MHz": 2.59}, "O14": {"Vzz_1e21_V_per_m2": 11.5, "asymmetry": 0.05, "isotope": "17O", "quadrupole_coupling_size_MHz": 7.09, "highest_NQR_line_MHz": 2.13}, "O15": {"Vzz_1e21_V_per_m2": 14.2, "asymmetry": 0.16, "isotope": "17O", "quadrupole_coupling_size_MHz": 8.76, "highest_NQR_line_MHz": 2.61}, "O16": {"Vzz_1e21_V_per_m2": 4.74, "asymmetry": 0.61, "isotope": "17O", "quadrupole_coupling_size_MHz": 2.93, "highest_NQR_line_MHz": 0.828}, "O17": {"Vzz_1e21_V_per_m2": 14.2, "asymmetry": 0.03, "isotope": "17O", "quadrupole_coupling_size_MHz": 8.81, "highest_NQR_line_MHz": 2.64}, "O18": {"Vzz_1e21_V_per_m2": 14.1, "asymmetry": 0.12, "isotope": "17O", "quadrupole_coupling_size_MHz": 8.72, "highest_NQR_line_MHz": 2.61}, "O19": {"Vzz_1e21_V_per_m2": -0.84, "asymmetry": 0.53, "isotope": "17O", "quadrupole_coupling_size_MHz": 0.52, "highest_NQR_line_MHz": 0.149}, "O20": {"Vzz_1e21_V_per_m2": -4.62, "asymmetry": 0.89, "isotope": "17O", "quadrupole_coupling_size_MHz": 2.86, "highest_NQR_line_MHz": 0.77}, "O21": {"Vzz_1e21_V_per_m2": 0.77, "asymmetry": 0.12, "isotope": "17O", "quadrupole_coupling_size_MHz": 0.476, "highest_NQR_line_MHz": 0.142}, "O22": {"Vzz_1e21_V_per_m2": -0.68, "asymmetry": 0.54, "isotope": "17O", "quadrupole_coupling_size_MHz": 0.418, "highest_NQR_line_MHz": 0.119}, "O23": {"Vzz_1e21_V_per_m2": 4.87, "asymmetry": 0.72, "isotope": "17O", "quadrupole_coupling_size_MHz": 3.02, "highest_NQR_line_MHz": 0.836}, "O24": {"Vzz_1e21_V_per_m2": 4.54, "asymmetry": 0.96, "isotope": "17O", "quadrupole_coupling_size_MHz": 2.81, "highest_NQR_line_MHz": 0.749}}}, "structure": {"cell": {"a": 8.6, "b": 8.631, "c": 8.843, "alpha": 116.55, "beta": 91.44, "gamma": 119.31}, "sites": [["Cr", "1a", 0, 0, 0], ["Cr", "1a", 0.0614, 0.5901, 0.4978], ["Cr", "1a", 0.7589, 0.0004, 0.478], ["Ti", "1a", 0.1661, 0.0854, 0.6657], ["Ti", "1a", 0.3738, 0.4878, 0.3043], ["Ti", "1a", 0.8637, 0.4965, 0.8261], ["S", "1a", 0.2373, 0.5316, 0.9768], ["S", "1a", 0.4891, 0.2998, 0.5007], ["S", "1a", 0.5379, 0.2879, -0.0092], ["O", "1a", 0.0024, 0.5693, 0.669], ["O", "1a", 0.0512, 0.9905, 0.8185], ["O", "1a", 0.0905, 0.579, 0.9769], ["O", "1a", 0.1627, 0.8374, 0.5483], ["O", "1a", 0.1946, 0.1839, 0.1741], ["O", "1a", 0.1596, 0.3351, 0.8001], ["O", "1a", 0.213, 0.5217, 0.4423], ["O", "1a", 0.2288, 0.4764, 0.1163], ["O", "1a", 0.3015, 0.1954, 0.5271], ["O", "1a", 0.4071, 0.2446, 0.8403], ["O", "1a", 0.4183, 0.6977, 0.0061], ["O", "1a", 0.5111, 0.154, 0.3601], ["O", "1a", 0.4998, 0.4633, 0.4716], ["O", "1a", 0.4916, 0.1042, -0.0129], ["O", "1a", 0.5389, 0.4474, 0.1574], ["O", "1a", 0.5481, 0.7795, 0.4173], ["O", "1a", 0.6358, 0.4229, 0.6757], ["O", "1a", 0.7286, 0.4015, 0.973], ["O", "1a", 0.7795, 0.0466, 0.3266], ["O", "1a", 0.7911, 0.2039, 0.6609], ["O", "1a", 0.8503, 0.0527, 0.0241], ["O", "1a", 0.8818, 0.4502, 0.3359], ["O", "1a", 0.914, 0.7632, 0.9726], ["O", "1a", 0.9273, 0.9637, 0.5144]], "relaxed_in": "r²SCAN", "starting_structure": "a calculated one from the Materials Project"}, "ground_state": {"method": "r²SCAN", "program": "dft", "energy_above_hull_meV_per_atom": 26, "magnetic_order": "none"}, "notes_on_the_results": {"notes": ["Where the asymmetry is near 1, Vzz's sign and axis say little.", "The remaining notes are on the crystal's structure and ground state.", "The crystal's relaxation moved far from the starting structure."]}, "run_times": {"this_property": ["r²SCAN single point with electric field gradients (33 atoms, 100 k-points): 34 s on 16 vCPUs (AMD EPYC)."]}}